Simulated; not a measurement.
{"step": "SiH3Cl* → SiH2Cl* + H*", "covered_by": "CH2CHCH2*, 4 in the cell, or 2.5 a nm²", "face": "IrSi(011)", "about": "Part of a network of reactions for the thermal atomic layer deposition of IrSi on itself. The slab was cut from the crystal at rev-vdW-DF2's lattice (a = 5.556, b = 3.295, c = 6.265 Å), and is 7.4 Å thick, with its lowest 50% of atoms held and Si outermost. In rev-vdW-DF2 it had the lowest surface energy, by only 1 to 3%, of 38 endings of 9 low-index faces that aren't polar, each in its smallest cell, at chemical potentials midway between those of the film's equilibria with its two neighbouring solids. In rev-vdW-DF2's tests of this slab with Cl, CO and an adatom, a finer k-mesh than the energies' moved an energy of adsorption by up to 0.03 eV (1.6%), and more held layers by 0.07 eV (4.1%), where the percentages are of those energies' mean size.", "method": "Plane-wave PAW DFT in our DFT code. rev-vdW-DF2 made the structures and vibrations, from starts that learned potentials proposed, and r²SCAN+rVV10, optB88-vdW and RPBE are single points on those structures. optB88-vdW is close kin to rev-vdW-DF2, so their agreement shows little. RPBE has no dispersion, so it binds large fragments too weakly, to the slab and to each other. A star marks what is adsorbed. Energies are electronic, with no zero-point energy unless they say so. PET-MAD ran with D3 dispersion. The slab is Ir48Si48, with its lowest 48 atoms held, in a cell of 1.57 nm² by 25 Å, with a dipole correction. Its k-mesh is 2×2 shifted for structures and 2×2 shifted for energies, which are extrapolated from a Gaussian smearing of 0.2 eV. Each energy had a search for lower electronic states. rev-vdW-DF2's also tested for a magnet, and the other methods have spin only where it found one. In a bond or a structure the slab's atoms are marked (s) and the layer's (l), and z is from the slab's highest atom under the layer alone. Atoms count as bonded within 1.22 times the sum of their covalent radii plus 0.1 Å, and hollows of different stacking aren't told apart. Wavenumbers are with the slab held still, so by the reduced mass the stretch of a bond to one of its atoms is too low, by up to about half where that atom is much the lighter. The layer is held still too, so the stretch of a heavy atom's bond to one of its light atoms can be several times too low. The layer's copies are spectators, and whatever the equation names is added to them. Every structure has that same count, which stay whole on the slab but are arranged anew, and its energy is taken against the layer alone, as its own search arranged it, which needn't be the lowest way. What is added can squeeze the spectators into the rest of a small cell, which can cost more than on a wide face at this coverage. Only a metal atom that is added, bare or in a complex, may bond to spectators, and not if one of its ligands is their like. Any other bond to one counts as another species, and so as another step. Whether such a layer would form, or last at a process's temperature, isn't tested here. Each reactant and product is at its lowest found, in a cell of its own with the whole layer. But SiH3Cl* was sought by landing the free molecule, so a lower form may lie behind a barrier. A path may pass through such a form, and the values still count from the given one.", "the_layer_alone_in_rev-vdW-DF2": {"copies_by_their_bonds": {"C to 1 Ir; C to 1 Si (×2)": 4}}, "search": "The learned potential PET-MAD began 18 scans and 40 guesses with the bonds half made, tried tops in 112 further arrangements of the spectators, and refined the lowest. DFT tried 2 of its lowest paths, and a lower one may exist. Moves between sites, of the spectators too, are taken to be faster than the step.", "known_errors": ["Against 15 barriers of small molecules on Ru, Rh, Ir and NiAl, derived from measurements (three are those of functionals that match molecular beams, one of them RPBE), the mean absolute error was 0.41 eV (46% of the mean size) in rev-vdW-DF2, 0.50 (55%) in r²SCAN+rVV10, 0.35 (39%) in optB88-vdW and 0.16 (18%) in RPBE. On average rev-vdW-DF2 put the 7 from the gas 0.56 eV (77%) too low, the 5 splittings on the surface 0.29 eV (31%) too low and the 3 recombinations 0.28 eV (22%) too high. In rev-vdW-DF2, 29 differences between them of over 0.2 eV (0.87 on average) were 58% off, and 86% had the right sign. So rev-vdW-DF2 missed our pass mark (0.2 eV and 25%, with differences under 50% off and 85% right in sign). RPBE met it. Trends between faces are barely tested. No measured case had a halogen, a precursor or a large ligand, or was on Mo or a silicide.", "That check is of clean faces. Among spectators only two values were checked, water's binding among O on Ru and CO's barrier to burning among O on Rh (with 0.44 of a layer, against the measured 0.5), and the mean absolute error was 0.18 eV (20% of the mean size) in rev-vdW-DF2, 0.33 (37%) in r²SCAN+rVV10, 0.18 (21%) in optB88-vdW and 0.27 (30%) in RPBE. These are too few for a pass.", "A lower arrangement may exist. A fragment that is no step's reactant has seldom had such a start.", "Of 161 random states and tops on covered faces, a search twice as long from another seed found one lower by over 0.1 eV for 29 (18%), by 1.12 eV at most, and only a higher one for 25. It found one for 1 of the 2 that had none.", "In 14 random cases with no spin in the narrower cells, VASP's r²SCAN+rVV10 gave the saddles' heights over their two ends within 0.008 eV of this program's on average (1.0% of their mean size), and 0.04 eV at worst."], "outcome": "The top is a saddle that was converged on DFT's forces, with a negative curvature along its mode. DFT relaxations from its two sides gave the structures before and after it. Those could stop at 0.05 eV/Å, so either may be a shelf and no true minimum. It's the highest point of a path of several stages, not all of which DFT followed. The reactants are still whole on both sides of this saddle, so it only changes how they're bound. ", "top_above_the_reactants_eV": {"covered": {"rev-vdW-DF2": 0.35, "r²SCAN+rVV10": 0.26, "optB88-vdW": 0.45, "RPBE": 0.99, "range": "0.73 eV, 142% of their mean size (0.19 eV without RPBE)"}, "clean": {"rev-vdW-DF2": -0.01, "r²SCAN+rVV10": -0.03, "optB88-vdW": 0.05, "RPBE": 0.08}}, "top_above_the_free_molecule_eV": {"covered": {"rev-vdW-DF2": 0.04, "r²SCAN+rVV10": -0.06, "optB88-vdW": 0.04, "RPBE": 1.19, "range": "1.25 eV, 376% of their mean size (0.10 eV without RPBE)", "signs": "differ"}, "clean": {"rev-vdW-DF2": -0.4, "r²SCAN+rVV10": -0.49, "optB88-vdW": -0.38, "RPBE": 0.28}}, "top_above_the_products_eV": {"covered": {"rev-vdW-DF2": 2.45, "r²SCAN+rVV10": 2.73, "optB88-vdW": 2.29, "RPBE": 2.36, "range": "0.44 eV, 18% of their mean size (0.44 eV without RPBE)"}, "clean": {"rev-vdW-DF2": 1.63, "r²SCAN+rVV10": 1.95, "optB88-vdW": 1.44, "RPBE": 1.48}}, "reaction_energy_eV": {"covered": {"rev-vdW-DF2": -2.1, "r²SCAN+rVV10": -2.47, "optB88-vdW": -1.84, "RPBE": -1.37, "range": "1.10 eV, 57% of their mean size (0.63 eV without RPBE)", "signs": "agree"}, "clean": {"rev-vdW-DF2": -1.65, "r²SCAN+rVV10": -1.98, "optB88-vdW": -1.39, "RPBE": -1.4}}, "rise_of_the_top_from_the_clean_face_eV": {"rev-vdW-DF2": 0.44, "r²SCAN+rVV10": 0.43, "optB88-vdW": 0.42, "RPBE": 0.9, "range": "0.48 eV, 88% of their mean size (0.02 eV without RPBE)", "signs": "agree"}, "rates": {"about": "By transition-state theory, at kT/h over the highest in free energy of the top and the two sides, with no tunnelling, diffusion or count of equivalent paths. Where two fragments meet, a constant is per site, and is to be multiplied by both coverages. The adsorbate's atoms vibrate harmonically on a rigid slab, with imaginary modes and those under 50 cm⁻¹ raised to that, which understates the entropy of what is loosely bound. They leave out the layer's own vibrations and the entropy of its arrangements.", "°C": [200, 300, 400], "forward": {"rev-vdW-DF2_zero_point_change_to_the_top_eV": -0.01, "rev-vdW-DF2_prefactor_over_the_top_at_300_°C_per_s": "2.0e+11", "log10_rate_constant_per_s": {"rev-vdW-DF2": [7.7, 8.3, 8.7], "r²SCAN+rVV10": [8.6, 9.1, 9.4], "optB88-vdW": [6.7, 7.5, 8.0], "RPBE": [0.9, 2.7, 4.0], "range": [7.7, 6.4, 5.4], "range_without_RPBE": [1.9, 1.6, 1.4]}}, "backward": {"rev-vdW-DF2_zero_point_change_to_the_top_eV": 0.02, "rev-vdW-DF2_prefactor_over_the_top_at_300_°C_per_s": "1.2e+13", "log10_rate_constant_per_s": {"rev-vdW-DF2": [-13.3, -8.7, -5.4], "r²SCAN+rVV10": [-16.2, -11.1, -7.5], "optB88-vdW": [-11.6, -7.3, -4.2], "RPBE": [-12.3, -7.9, -4.8], "range": [4.6, 3.8, 3.3], "range_without_RPBE": [4.6, 3.8, 3.3]}}, "from_the_gas": {"about": "Of an ideal gas that is trapped at every collision, and then either leaves or takes this step, on 15 sites a nm². It assumes a free way to where the path begins, which may be a ready hole in the layer, so the real chance may be orders of magnitude lower.", "collisions_per_site_and_s_at_10_Pa": [9900.0, 9000.0, 8300.0], "log10_chance_per_collision_if_the_way_in_is_free": {"rev-vdW-DF2": [-4.8, -4.5, -4.3], "r²SCAN+rVV10": [-3.7, -3.7, -3.6], "optB88-vdW": [-4.8, -4.5, -4.3], "RPBE": [-17.0, -14.6, -12.9], "range": [13.3, 10.9, 9.3], "range_without_RPBE": [1.1, 0.8, 0.7]}}}, "in_rev-vdW-DF2": {"apart": {"SiH3Cl*": "it lies clear of the slab", "H*": "H to 1 Ir", "SiH2Cl*": "Si to 2 Ir; H to 1 Ir"}, "along_the_path": {"before": {"eV_against_the_top_on_the_structures_mesh": -0.16, "parting_Si1–H4_Å": 1.49, "bonded": "it lies clear of the slab"}, "top": {"eV_against_the_top_on_the_structures_mesh": 0.0, "parting_Si1–H4_Å": 1.56, "bonded": "H to 1 Ir"}, "after": {"eV_against_the_top_on_the_structures_mesh": -0.5, "parting_Si1–H4_Å": 1.99, "bonded": "Si to 1 Ir; H to 1 Ir"}}, "at_the_top": {"bonds_to_the_slab_Å": {"H4–Ir(s)": [1.84]}, "own_bonds_Å": {"Si1–H2": 1.49, "Si1–H3": 1.48, "Si1–H4": 1.56, "Si1–Cl5": 2.06}, "bader_charge_e": 0.01, "bader_charges_e": {"Si1": 2.6, "H2": -0.63, "H3": -0.64, "H4": -0.56, "Cl5": -0.76}, "work_function_eV": {"the_layer_alone": 4.29, "with_it": 4.26}, "wavenumbers_cm-1": "66i 49 89 117 147 370 507 544 683 800 909 1119 1682 2146 2230", "to_the_nearest_spectators_Å": ["H2–H(l) 2.50", "Si1–H(l) 2.68", "Cl5–H(l) 2.81"], "structure_Å": "Si1 0.00 0.00 2.28; H2 -1.17 -0.43 3.10; H3 1.25 -0.52 2.87; H4 -0.38 -0.58 0.88; Cl5 0.09 2.06 2.42; Ir(s) 0.65 -0.56 -0.65; H(l) -3.48 -0.88 2.27; H(l) 0.84 -2.53 2.55; H(l) -1.92 4.02 2.55"}}, "notes": ["Where a top lies below the reactants or the products, the barrier is only the rise to the higher of those.", "In RPBE the reactant lies above the free molecule at this structure, so barriers and rates from that state mean little there."], "doubts": ["Some of these results are doubtful; see the notes after them."], "notes_on_the_results": {"doubts": ["In rev-vdW-DF2 4 of 5 starts of SiH3Cl* on the clean face didn't stay as they were. The lowest of those became SiH2* + Cl* + H*, 1.95 eV below the given state, which may be short-lived."]}, "run_times": ["a search for a fragment's layers with the learned potential PET-MAD (208 atoms): 10,047 s on 16 vCPUs (AMD EPYC).", "anneals by molecular dynamics, and relaxations with a learned potential, and not DFT (128 atoms): 137 s on one shared H100.", "relaxations with a learned potential, and not DFT (128 atoms): 2 s on one shared H100.", "rev-vdW-DF2 relaxation of a slab in our DFT code, 5 runs (128 atoms): 119 to 239 s each on 16 vCPUs (AMD EPYC).", "rev-vdW-DF2 single point on a slab in our DFT code, with a search for lower electronic states, 3 runs (128 to 133 atoms): 147 to 511 s each on 16 vCPUs (AMD EPYC, Intel Xeon).", "a search for a fragment's poses with the learned potential PET-MAD (101 atoms): 256 s on 16 vCPUs (Intel Xeon).", "a search for a step's saddles with the learned potential PET-MAD, 2 runs (101 to 133 atoms): 1,513 to 3,556 s each on 16 vCPUs (Intel Xeon).", "a search for a fragment's poses among spectators with the learned potential PET-MAD (133 atoms): 623 s on 16 vCPUs (Intel Xeon).", "rev-vdW-DF2 search for a saddle and its ends in our DFT code, with the learned potential PET-MAD choosing the steps (133 atoms): 1,395 s on 16 vCPUs (Intel Xeon).", "r²SCAN+rVV10 single point on a slab in our DFT code, with a search for lower electronic states, 2 runs (128 to 133 atoms): 220 to 257 s each on 16 vCPUs (AMD EPYC, Intel Xeon).", "optB88-vdW single point on a slab in our DFT code, with a search for lower electronic states, 2 runs (128 to 133 atoms): 58 to 73 s each on 16 vCPUs (AMD EPYC, Intel Xeon).", "RPBE single point on a slab in our DFT code, with a search for lower electronic states, 2 runs (128 to 133 atoms): 38 to 100 s each on 16 vCPUs (AMD EPYC, Intel Xeon).", "rev-vdW-DF2 force constants of an adsorbate by finite differences in our DFT code (133 atoms): 842 s on 16 vCPUs (Intel Xeon)."]}